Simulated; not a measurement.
{"formula": "UB2C", "space_group": "Pmma", "property": "magnetic ground state among collinear orders", "method": {"name": "r²SCAN", "program": "dft", "known_error": "On compounds of Ce, Yb and the actinides in our tests, it told rightly whether a magnet has a net moment or is an antiferromagnet in 29 of 41, and gave moments to 30 of 43 that have no magnetic order."}, "notes": ["The moments are spins alone, and a site's is that within a sphere whose radius is about 0.4 of its atom's shortest bond.", "The values with spin–orbit coupling rest on a further run, with no atom moved and the spins started along c. All the others leave it out.", "A partly filled 5f shell has several states in r²SCAN, and a calculation can end in one that is up to 0.1 eV per atom above the lowest, with another gap and another ranking of the magnetic orders. In our tests, r²SCAN's volumes for metals with moments on uranium ran from 4% too small to 7% too large. In our tests against measurement, r²SCAN bound uranium's carbides too weakly, by 0.05 to 0.3 eV per atom, and most where they have least carbon.", "The moments on uranium are the spins alone, without the orbital moment, which opposes the spin and is usually as large or larger. The real moments on uranium, and their order, may be quite different, and in many such metals they vanish.", "The fillings of the 5f orbitals in these states weren't compared, so some of the difference between them may not be a coupling of the spins.", "DFT can miss strong correlation in the 5f bands of uranium, so the real states at the Fermi level may be quite different.", "r²SCAN can give a metal moments that are too large, or that the real one lacks, and can choose the wrong order."], "caution": "Some of these results are doubtful; see the notes after them.", "values": {"magnetic_order": "antiferromagnetic", "kind_of_order_is_decided_in_this_method": true, "net_moment_μB_per_formula_unit": 0.0, "site_moments_μB": {"U": [1.46, -1.46]}, "with_spin_orbit": {"sizes_of_spin_moments_μB": {"U": 1.26}}, "without_it_on_the_same_k_points": {"sizes_of_spin_moments_μB": {"U": 1.46}}, "list_of_orders": [{"order": "the ground state's order (spins opposed in all of the U–U pairs at 3.50 Å, none at 3.53 Å, all at 3.88 Å and none at 4.13 Å)", "energy_meV_per_magnetic_atom": -59}, {"order": "spins opposed in half of the U–U pairs at 3.50 Å, none at 3.53 Å, half at 3.88 Å and none at 4.13 Å", "energy_meV_per_magnetic_atom": -39}, {"order": "spins opposed in all of the U–U pairs at 3.50 Å, none at 3.53 Å, none at 3.88 Å and all at 4.13 Å", "energy_meV_per_magnetic_atom": -36}, {"order": "spins opposed in half of the U–U pairs at 3.50 Å, none at 3.53 Å, half at 3.88 Å and all at 4.13 Å", "energy_meV_per_magnetic_atom": -22}, {"order": "parallel spins", "energy_meV_per_magnetic_atom": 0}]}, "structure": {"cell": {"a": 6.069, "b": 3.527, "c": 4.13}, "sites": [["U", "2e", 0.25, 0, 0.2076], ["B", "4j", 0.0968, 0.5, 0.663], ["C", "2b", 0, 0.5, 0]], "relaxed_in": "r²SCAN", "starting_structure": "a calculated one from the Materials Project"}, "measured": ["Measurements find no magnetic order, down to 4.2 K, by magnetic susceptibility (from a paper on the web site osti.gov)."], "ground_state": {"method": "r²SCAN", "program": "dft", "energy_above_hull_meV_per_atom": 1}, "notes_on_the_results": {"notes": ["By their coarse meshes of k-points, the list's energies can be several meV off.", "Spins are opposed in all of the U–U pairs at 3.49 Å and in none at 3.53 Å. The spins form alternating (100) layers, 3.0 Å apart.", "This is the lowest state found from 13 collinear starts. The list's distances and energies, per U, are from rougher runs with fewer k-points, on the structure relaxed from parallel spins. With the two compared states relaxed and with the full k-points, this state lies 60 meV per U below parallel spins. The list leaves out further states, from −20 up.", "Spin–orbit coupling takes the ground state's density of states at the Fermi level from 0.43 to 0.53 per eV per atom."]}}